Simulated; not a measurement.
{"formula": "Zn2SiTe4", "space_group": "I-42m", "property": "orbital make-up of the electronic states", "method": {"name": "r²SCAN+rVV10, with Löwdin's projections of the states", "program": "our DFT code", "known_error": "In our tests on 61 crystals, our DFT code and VASP agreed within 0.05 eV on a centre and 1 point on a share nine times in ten, but another choice of orbitals often changes a share by 10 to 60% of itself, and typically moves a centre by 0.1 eV, or by 0.3 for an early metal's d and 0.7 for a metal's p."}, "notes": ["Our DFT code projects the states on free atoms' orbitals, made orthogonal by Löwdin's method, and our own script averages over energy, so counts and shares are approximate.", "A shell's centre is the mean energy of the middle 80% of its filled states, over all its element's atoms, and its marks are the means around their 10% and 90% points. Its count includes its share of the bonds, so a formally empty shell has one too.", "In our tests against measurement (in arXiv:1505.05245 and arXiv:2007.11150), r²SCAN put the d states of Zn and Cd 1.6 to 3.2 eV too high.", "Energies are from the valence-band top, and states are counted down to −17 eV. A shell may have gaps between its marks, so its centre is a mean and needn't be a level. Weight in a distant band can pull a mark far out, and the centre too.", "The shares of the highest filled and the lowest empty state are means over any states that are degenerate with them. Those within 0.3 eV can differ, since a flatter band nearby can outweigh that state.", "These states are calculated without spin–orbit coupling, which would split Te 5p.", "The remaining notes are on the crystal's structure and ground state.", "The gap in r²SCAN+rVV10 is typically 20 to 30% too narrow, by our tests.", "With spin–orbit coupling a gap in r²SCAN+rVV10 is usually too narrow, so it needn't be nearer the real one than the gap without."], "caution": "Some of these results are doubtful; see the notes after them.", "values": {"filled_shells": {"Zn 3d": {"electrons_per_atom": 10.0, "centre_eV": -6.82, "lower_mark_eV": -7.0, "upper_mark_eV": -6.6}, "Si 3p": {"electrons_per_atom": 2.5, "centre_eV": null, "lower_mark_eV": null, "upper_mark_eV": -2.1}, "Te 5s": {"electrons_per_atom": 1.8, "centre_eV": -10.87, "lower_mark_eV": -12.2, "upper_mark_eV": -5.9}, "Te 5p": {"electrons_per_atom": 4.6, "centre_eV": -2.31, "lower_mark_eV": -5.4, "upper_mark_eV": -0.5}}, "shares_within_0.3_eV_of_the_valence_band_top_percent": {"Te 5p": 93, "Zn 3d": 2, "Te 5s": 1, "Si 3p": 1, "the rest": 4}, "shares_within_0.3_eV_of_the_conduction_band_bottom_percent": {"Te 5p": 55, "Si 3p": 4, "Te 5s": 1, "Zn 3d": 1, "the rest": 40}, "shares_of_the_highest_filled_state_percent": {"Te 5p": 93, "Zn 3d": 2, "Te 5s": 1, "the rest": 4}, "shares_of_the_lowest_empty_state_percent": {"Te 5p": 57, "Zn 3d": 1, "Te 5s": 1, "the rest": 42}}, "structure": {"cell": {"a": 6.09, "c": 11.241}, "sites": [["Zn", "4d", 0, 0.5, 0.25], ["Si", "2a", 0, 0, 0], ["Te", "8i", 0.2474, 0.2474, 0.3856]], "relaxed_in": "r²SCAN+rVV10", "starting_structure": "a calculated one, made by putting other elements into a structure from the Materials Project or the Crystallography Open Database and relaxing it with the learned potential PET-OMat"}, "ground_state": {"method": "r²SCAN+rVV10", "program": "our DFT code", "energy_above_hull_meV_per_atom": 13, "magnetic_order": "none"}, "notes_on_the_results": {"notes": ["Part of Si 3p lies far down, among the s bands, which pull its lower mark down to −11.1 eV, and can pull its centre too, which comes out at −4.89 eV, so neither is given as a value.", "The rest of the states lies in shells that aren't named, such as most elements' outer s, or in no orbital, as between the atoms. At the conduction-band bottom it is so large that the named shells are a poor description. Most metals' empty p shells aren't projected on, so their neighbours' counts and shares take in part of that weight."]}, "run_times": {"this_property": ["Our DFT code, r²SCAN+rVV10 single point with density of states (7 atoms, 5×5×5 k-mesh, 11×11×11 k-mesh for the density of states): 21 s on 16 vCPUs (AMD EPYC)."]}}